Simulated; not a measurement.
{"material": "amorphous SiO₂/largely crystalline HfO₂ with an oxide layer of 75% Ce and 25% Dy", "family": "dipole layers between amorphous silica and largely crystalline hafnia", "design": {"dopant": "Ce", "codopant": "Dy", "share": 25}, "added_cations_1e14_per_cm2": {"Ce": 5.44, "Dy": 1.81}, "method": "Learned potentials made this structure. NEP89 quenched the two films, and PET-MAD relaxed them, and then, with every mass set to 25 u, melted the middle of the stack at 5000 K, held it at 3200 K for 4.5 ps, cooled it to 1400 K in 9 ps and then to 100 K, and relaxed it. r²SCAN in our DFT code at 500 eV (PAW, Γ point, dipole correction) then relaxed it for up to 12 steps, towards 0.12 eV/Å. Atoms tagged 0 stayed where the potentials put them, and those tagged 2 moved as one body. The undoped stacks' and crystalline oxides' values were calculated beforehand in our DFT code, with the same PAW files. A threshold shift is the vacuum step of a blank, which is the same stack with a layer of HfO₂, less this stack's. The learned potential is poor for open 4f shells, so it melted Y in place of Dy, and only the DFT relaxation tells the two apart. There Dy is trivalent, with its 4f electrons held in the core, so their levels are left out of the gap.", "check_against_measurements": "This method missed its check: for six elements, differences between mean shifts were 0.32 V off, where 0.25 was allowed and predicting no change gives 0.44. That supports a large change's direction, and not its size. The other quantities are unchecked. No measured shift was compared for Ce. Measured with Dy alone, in other stacks: about −0.25 V from a 1 nm cap, of which an unknown share reached the interface (Van Elshocht et al., Journal of Vacuum Science and Technology B 27, 209, 2009).", "limits": "There is no silicon channel, gate metal or fixed charge, and the layer was put at the interface by hand. The potentials have no explicit long-range electrostatics. PET-MAD's energies favour large dipoles more than r²SCAN's do, so it probably exaggerates differences between layers. The slab's free faces can set its gap. The melt's height is fixed by an assumed volume for each oxide, which the added thickness mostly repeats.", "note": "This is one small glass. Its step scatters from glass to glass by 0.6 to 1.2 V, depending on the layer, so only the mean of many is a prediction. A state's shares are as our DFT code divides it among the atoms, and another division would give other shares.", "caution": "Some of these results are doubtful; see the notes after them.", "zero_of_the_shifts": "The blank only adds HfO₂ to HfO₂, which should shift nothing, yet its vacuum step lies 0.26 ± 0.05 V from that of the stack with no layer, for an unknown cause. So the zero of these shifts is unsure by about that much, and those from the blank were mostly more negative than the measured ones.", "threshold_shift_of_all_cells_V": {"mean": -0.391, "standard_error": 0.057, "cells": 126, "mean_from_the_stack_with_no_layer": -0.13}, "r2SCAN": {"vacuum_step_hafnia_less_silica_eV": -1.406, "slab_gap_eV": 1.493, "highest_filled_state_shares": {"Si": 0.0, "O": 0.95, "Hf": 0.04, "Ce": 0.0, "Dy": 0.0}, "lowest_empty_state_shares": {"Si": 0.0, "O": 0.04, "Hf": 0.0, "Ce": 0.96, "Dy": 0.0}, "threshold_shift_V": -0.46, "largest_force_left_eV_per_angstrom": 0.097, "dopants": {"Ce": {"effective_coordination_number": 5.38, "oxygen_bond_angstrom": 2.251, "share_of_its_oxygens_on_Si": 0.42, "share_of_its_oxygens_on_Hf": 0.58}, "Dy": {"effective_coordination_number": 6.0, "oxygen_bond_angstrom": 2.288, "share_of_its_oxygens_on_Si": 0.46, "share_of_its_oxygens_on_Hf": 0.54}}, "Si_O_Si_bridges": 41, "oxygens_on_one_Si": 14, "O_O_bonds": 0}, "structure_from_the_learned_potentials": {"cell_angstrom": [10.5, 10.5, 30.0], "elements": "Si O O O O Si O Si O O O O O O O O Si O O O O Si Si O Si Si Si Si O O O O O O O O O Si O O O Si Si O O O Si O Si Si Si Si O O Si O O O O O O O Si Si O O Si Si O Si O O O O O O O Hf O O O O O O Hf Hf Hf Hf Hf Hf Hf O O Hf Hf Hf Hf Hf Hf Hf Hf Hf Hf O O O O O Hf O O O Hf O O Hf O O O O O O O O O O O O O Hf O O Hf O O O O O Hf O O O O O O O O Ce O O Ce O O O O Ce Dy O Ce O Ce O Dy O O Ce O", "tags": "00000110011001011111111110001000100000011011111001110100100101001111111022111212111212111222212111111221221221112122111222122212221122221112211211111111111111111111111", "positions_angstrom": [[9.438, 1.567, 7.586], [3.667, 6.087, 7.745], [10.252, 8.343, 5.965], [7.912, 2.169, 7.739], [0.241, 3.894, 8.867], [8.477, 3.175, 14.53], [7.592, 9.442, 13.253], [0.986, 3.529, 7.494], [6.335, 0.138, 7.5], [6.256, 7.308, 12.373], [3.683, 0.445, 10.983], [3.45, 8.221, 9.269], [4.907, 9.695, 5.608], [9.288, 4.464, 11.006], [9.073, 8.654, 8.465], [1.372, 2.816, 16.979], [1.121, 6.348, 14.658], [7.398, 0.84, 18.739], [8.648, 2.12, 11.92], [1.514, 1.975, 10.792], [0.852, 5.126, 15.708], [6.305, 7.772, 10.814], [6.885, 8.054, 13.707], [3.584, 6.252, 18.689], [10.319, 5.052, 9.911], [6.342, 1.71, 7.855], [2.511, 9.424, 8.678], [1.383, 8.343, 6.169], [5.932, 1.289, 11.892], [2.467, 2.821, 7.616], [5.47, 8.047, 7.549], [5.261, 2.635, 7.039], [4.999, 4.804, 16.001], [9.355, 0.16, 6.805], [1.267, 4.969, 6.819], [10.402, 2.577, 6.73], [9.43, 6.233, 9.205], [3.481, 10.419, 6.02], [10.253, 1.352, 8.98], [1.588, 10.137, 9.739], [5.489, 6.774, 9.805], [2.72, 5.62, 6.499], [2.956, 1.834, 11.504], [6.688, 3.734, 11.114], [5.886, 1.908, 9.388], [5.722, 9.291, 10.69], [1.062, 6.941, 11.742], [7.583, 8.795, 6.22], [6.082, 9.27, 6.685], [5.638, 2.542, 10.838], [5.057, 10.401, 11.642], [9.274, 7.721, 9.785], [2.229, 6.995, 5.735], [10.13, 0.086, 11.364], [9.071, 9.065, 6.876], [2.196, 9.582, 5.45], [8.02, 4.17, 13.324], [1.453, 8.596, 7.775], [3.56, 4.339, 5.832], [7.86, 7.865, 10.514], [3.37, 10.364, 7.66], [10.404, 7.871, 10.973], [4.518, 7.212, 8.558], [3.714, 2.834, 6.519], [9.064, 6.345, 16.712], [2.331, 7.789, 12.248], [9.283, 7.628, 15.698], [8.174, 3.631, 11.785], [1.134, 5.692, 10.649], [0.554, 0.762, 10.247], [4.082, 2.973, 11.08], [3.457, 1.497, 5.589], [0.197, 9.863, 22.523], [3.701, 2.089, 22.732], [1.988, 6.037, 20.762], [5.47, 0.693, 20.472], [4.822, 9.863, 13.13], [7.2, 0.617, 24.112], [6.115, 10.151, 15.607], [7.195, 9.863, 22.525], [5.872, 1.895, 16.735], [5.465, 6.013, 20.514], [0.187, 1.11, 18.983], [5.447, 7.024, 24.543], [7.161, 4.802, 20.454], [3.699, 0.615, 24.111], [8.938, 2.183, 19.292], [7.225, 10.022, 20.417], [1.968, 7.499, 19.31], [1.948, 8.454, 23.008], [8.948, 3.207, 23.028], [8.946, 4.581, 24.497], [1.949, 1.767, 24.547], [8.912, 0.414, 12.889], [5.448, 8.454, 23.008], [0.198, 10.126, 20.429], [1.89, 2.188, 19.112], [5.338, 7.539, 19.19], [10.059, 3.911, 16.745], [3.664, 4.87, 20.36], [3.681, 10.178, 20.396], [7.197, 5.873, 24.122], [3.697, 5.874, 24.122], [3.515, 1.031, 18.744], [8.947, 7.022, 24.543], [5.446, 9.828, 24.475], [8.912, 0.744, 20.734], [1.946, 4.581, 24.497], [5.449, 3.206, 23.028], [8.092, 4.062, 15.854], [8.171, 7.29, 14.5], [5.35, 3.508, 20.823], [0.197, 5.873, 24.121], [5.428, 8.698, 20.906], [3.696, 4.614, 22.543], [0.199, 0.617, 24.111], [10.368, 3.728, 18.811], [7.01, 8.722, 18.879], [5.698, 7.652, 14.768], [0.197, 4.615, 22.541], [5.448, 4.582, 24.496], [7.198, 4.615, 22.542], [1.975, 8.736, 20.922], [0.198, 2.092, 22.732], [8.951, 9.826, 24.476], [1.947, 7.023, 24.541], [2.998, 10.356, 15.114], [3.698, 7.337, 22.726], [0.197, 7.336, 22.724], [8.948, 8.452, 23.008], [8.784, 5.971, 20.255], [8.955, 3.506, 20.939], [1.95, 3.206, 23.028], [8.949, 1.766, 24.55], [7.198, 7.336, 22.725], [7.2, 2.091, 22.733], [6.584, 6.317, 18.069], [7.303, 3.536, 18.926], [0.136, 4.992, 20.388], [5.451, 1.766, 24.55], [1.949, 9.828, 24.476], [1.887, 3.495, 20.732], [8.964, 8.739, 20.81], [3.693, 9.862, 22.523], [8.884, 8.904, 16.589], [3.417, 2.698, 15.406], [2.706, 6.529, 14.936], [1.475, 1.434, 14.923], [0.42, 8.842, 18.882], [10.089, 3.03, 14.776], [4.896, 1.14, 14.83], [0.305, 7.678, 15.169], [1.964, 0.766, 20.681], [7.786, 1.693, 14.452], [3.685, 8.763, 18.921], [5.445, 2.183, 18.798], [9.045, 7.599, 18.734], [0.597, 6.137, 13.135], [6.742, 5.878, 16.057], [0.455, 6.256, 18.784], [7.793, 0.435, 16.534], [9.104, 2.08, 17.154], [3.533, 8.365, 14.016], [10.29, 0.308, 14.29], [3.509, 3.642, 18.678], [3.053, 4.51, 16.526], [2.732, 1.772, 13.094]]}, "structure_after_r2SCAN": {"cell_angstrom": [10.5, 10.5, 30.0], "elements": "Si O O O O Si O Si O O O O O O O O Si O O O O Si Si O Si Si Si Si O O O O O O O O O Si O O O Si Si O O O Si O Si Si Si Si O O Si O O O O O O O Si Si O O Si Si O Si O O O O O O O Hf O O O O O O Hf Hf Hf Hf Hf Hf Hf O O Hf Hf Hf Hf Hf Hf Hf Hf Hf Hf O O O O O Hf O O O Hf O O Hf O O O O O O O O O O O O O Hf O O Hf O O O O O Hf O O O O O O O O Ce O O Ce O O O O Ce Dy O Ce O Ce O Dy O O Ce O", "tags": "00000110011001011111111110001000100000011011111001110100100101001111111022111212111212111222212111111221221221112122111222122212221122221112211211111111111111111111111", "positions_angstrom": [[9.438, 1.567, 7.586], [3.667, 6.087, 7.745], [10.252, 8.343, 5.965], [7.912, 2.169, 7.739], [0.241, 3.894, 8.867], [8.129, 3.139, 14.46], [7.395, 9.38, 13.331], [0.986, 3.529, 7.494], [6.335, 0.138, 7.5], [6.145, 7.235, 12.342], [3.59, 0.416, 10.963], [3.45, 8.221, 9.269], [4.907, 9.695, 5.608], [9.196, 4.409, 10.946], [9.073, 8.654, 8.465], [0.866, 2.919, 17.024], [0.765, 6.434, 14.72], [6.808, 0.987, 18.718], [8.514, 2.083, 11.892], [1.393, 1.9, 10.892], [0.443, 5.158, 15.688], [6.26, 7.744, 10.807], [6.643, 7.989, 13.703], [2.988, 6.362, 18.638], [10.276, 5.03, 9.916], [6.342, 1.71, 7.855], [2.511, 9.424, 8.678], [1.383, 8.343, 6.169], [5.824, 1.248, 11.875], [2.467, 2.821, 7.616], [5.47, 8.047, 7.549], [5.261, 2.635, 7.039], [4.565, 4.811, 16.172], [9.355, 0.16, 6.805], [1.267, 4.969, 6.819], [10.402, 2.577, 6.73], [9.43, 6.233, 9.205], [3.481, 10.419, 6.02], [10.253, 1.352, 8.98], [1.542, 10.104, 9.737], [5.473, 6.741, 9.792], [2.72, 5.62, 6.499], [2.881, 1.806, 11.505], [6.585, 3.692, 11.011], [5.829, 1.825, 9.372], [5.676, 9.267, 10.712], [0.937, 6.946, 11.776], [7.583, 8.795, 6.22], [6.082, 9.27, 6.685], [5.541, 2.489, 10.793], [4.946, 10.356, 11.638], [9.233, 7.717, 9.777], [2.229, 6.995, 5.735], [9.957, 0.024, 11.308], [9.071, 9.065, 6.876], [2.196, 9.582, 5.45], [7.822, 4.138, 13.22], [1.453, 8.596, 7.775], [3.56, 4.339, 5.832], [7.818, 7.857, 10.514], [3.37, 10.364, 7.66], [10.352, 7.89, 10.961], [4.518, 7.212, 8.558], [3.714, 2.834, 6.519], [8.631, 6.252, 16.759], [2.214, 7.76, 12.306], [8.858, 7.555, 15.759], [8.058, 3.598, 11.702], [1.044, 5.654, 10.746], [0.474, 0.694, 10.256], [3.987, 2.936, 11.02], [3.457, 1.497, 5.589], [-0.43, 10.018, 22.493], [3.074, 2.244, 22.701], [1.404, 6.194, 20.745], [4.863, 0.844, 20.419], [4.629, 9.829, 13.11], [6.573, 0.772, 24.082], [5.672, 10.146, 15.601], [6.569, 10.018, 22.494], [5.419, 1.935, 16.623], [4.862, 6.164, 20.478], [-0.413, 1.249, 18.987], [4.821, 7.179, 24.512], [6.557, 4.939, 20.42], [3.072, 0.77, 24.08], [8.337, 2.322, 19.268], [6.622, 10.178, 20.392], [1.363, 7.641, 19.288], [1.321, 8.609, 22.977], [8.322, 3.362, 22.997], [8.32, 4.736, 24.466], [1.323, 1.922, 24.517], [8.689, 0.354, 12.806], [4.822, 8.609, 22.977], [-0.412, 10.263, 20.408], [1.294, 2.312, 19.117], [4.753, 7.689, 19.159], [9.556, 3.996, 16.732], [3.071, 5.016, 20.354], [3.077, 10.314, 20.359], [6.571, 6.028, 24.092], [3.071, 6.029, 24.091], [2.921, 1.159, 18.706], [8.321, 7.178, 24.512], [4.82, 9.983, 24.444], [8.299, 0.894, 20.721], [1.319, 4.736, 24.466], [4.822, 3.361, 22.998], [7.636, 4.075, 15.717], [7.846, 7.15, 14.515], [4.752, 3.652, 20.777], [-0.429, 6.028, 24.09], [4.809, 8.841, 20.859], [3.069, 4.769, 22.512], [-0.428, 0.772, 24.08], [9.776, 3.866, 18.788], [6.401, 8.896, 18.831], [5.396, 7.612, 14.715], [-0.43, 4.77, 22.511], [4.821, 4.737, 24.466], [6.572, 4.771, 22.511], [1.366, 8.888, 20.885], [-0.428, 2.247, 22.702], [8.324, 9.981, 24.445], [1.32, 7.178, 24.51], [2.704, 10.436, 15.073], [3.072, 7.492, 22.695], [-0.43, 7.492, 22.694], [8.322, 8.608, 22.977], [8.182, 6.103, 20.264], [8.328, 3.645, 20.901], [1.323, 3.361, 22.997], [8.322, 1.921, 24.519], [6.571, 7.492, 22.694], [6.573, 2.246, 22.703], [6.112, 6.47, 18.1], [6.69, 3.682, 18.864], [-0.462, 5.133, 20.375], [4.824, 1.921, 24.519], [1.322, 9.984, 24.446], [1.268, 3.651, 20.709], [8.341, 8.88, 20.769], [3.067, 10.017, 22.492], [8.329, 8.819, 16.593], [2.915, 2.759, 15.482], [2.329, 6.652, 15.085], [1.144, 1.553, 14.904], [-0.199, 8.976, 18.864], [9.725, 3.016, 14.806], [4.502, 1.21, 14.753], [-0.112, 7.697, 15.287], [1.371, 0.908, 20.664], [7.466, 1.648, 14.397], [3.09, 8.89, 18.877], [4.861, 2.306, 18.737], [8.425, 7.712, 18.758], [0.342, 6.249, 13.174], [6.32, 5.871, 16.119], [-0.143, 6.395, 18.793], [7.285, 0.465, 16.547], [8.557, 2.185, 17.145], [3.293, 8.415, 14.069], [10.087, 0.348, 14.178], [2.94, 3.758, 18.693], [2.568, 4.615, 16.61], [2.743, 1.808, 13.11]]}, "notes_on_the_results": {"known_limit": "Where our DFT code holds a lanthanide's 4f shell in the core, it uses pslibrary's PAW files with an added f projector. That projector was set by agreement with VASP, so a repeat in VASP isn't wholly independent. "}, "run_times": ["melt and quench of 2 cells with the learned potential PET-MAD, 64 runs (167 atoms): 2,269 to 6,037 s each on 4 vCPUs (AMD EPYC, Intel Xeon).", "r²SCAN relaxation in our DFT code, 127 runs (167 atoms): 453 to 4,989 s each on 16 vCPUs (AMD EPYC, Intel Xeon).", "HSE06 single point in our DFT code, 4 runs (167 atoms): 740 to 1,771 s each on 16 vCPUs (Intel Xeon).", "r²SCAN relaxation in our DFT code, with no result as it passed its time limit: 21,604 s on 16 vCPUs (Intel Xeon)."]}